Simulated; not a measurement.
{"formula": "Rh4PdGa3", "space_group": "P4/mmm", "property": "Bader charges", "method": {"name": "r²SCAN, with Bader's analysis of the density", "program": "our DFT code", "known_error": "In our tests on over 100 crystals, our DFT code's and VASP's mean charges of an element differed by 0.01 e in the median, and by about 0.3 e at most, in perchlorates, where our DFT code's match a calculation with all the electrons."}, "notes": ["Sites are numbered by element in the order of the structure's list, and are given only where an element's atoms differ by 0.05 e or more.", "A Bader charge is not an oxidation state: in a salt it's usually smaller, and in an alloy it also counts how the atoms share the space.", "Our own script averages the atoms' charges, and gives any maximum of the density on a bond between two like atoms of a non-metal or metalloid to those atoms.", "Electrons between the atoms, as in an electride, count as an atom's unless the density has a maximum there."], "caution": "The crystal's structure or ground state is in some doubt; see the notes after the results.", "values": {"mean_charges_e": {"Rh": -0.46, "Pd": -0.17, "Ga": 0.67}, "charges_of_unlike_sites_e": {"Ga1": 0.66, "Ga2": 0.63, "Ga3": 0.71}, "mean_basin_volumes_Å3": {"Rh": 15.8, "Pd": 14.7, "Ga": 10.9}}, "structure": {"cell": {"a": 4.231, "c": 6.182}, "sites": [["Rh", "4i", 0, 0.5, 0.2644], ["Pd", "1a", 0, 0, 0], ["Ga", "1b", 0, 0, 0.5], ["Ga", "1c", 0.5, 0.5, 0], ["Ga", "1d", 0.5, 0.5, 0.5]], "relaxed_in": "r²SCAN", "starting_structure": "a calculated one from the Alexandria database"}, "ground_state": {"method": "r²SCAN", "program": "our DFT code", "energy_above_hull_meV_per_atom": 48, "magnetic_order": "ferromagnetic", "kind_of_order_is_decided_in_this_method": false}, "notes_on_the_results": {"notes": ["The remaining notes are on the crystal's structure and ground state.", "The magnetic order is undecided, since the lowest states are too close to rank with confidence. DFT often gives a metal weak moments that the real one lacks, so this one's may not be real."]}, "run_times": {"this_property": ["Our DFT code, r²SCAN single point with Bader charges (8 atoms, 810 k-points, spin-polarised): 39 s on 4 vCPUs (AMD EPYC)."]}}